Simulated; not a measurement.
{"formula": "CaCu2SiSe4", "space_group": "I-42m", "property": "refractive index and optical absorption", "method": {"name": "r²SCAN by independent particles, moved to HSE06's gap, without excitons, local fields, phonons or spin–orbit coupling", "program": "dft", "known_error": "In our tests on 54 crystals with direct gaps over 1.2 eV, it missed the refractive index measured below the gap by 3% on average, while Abbe numbers were about a quarter too high, and absorption near the edge was often only half the measured."}, "notes": ["The onsets share the error of HSE06's gap. In our tests on 80 compounds of Cu or Ag, HSE06 missed the measured gap by 0.35 eV on average, and was usually too narrow.", "The remaining notes are on the crystal's structure and ground state.", "r²SCAN puts Cu's and Ag's filled d levels too high, so such a compound's gap is typically 0.6 to 1.1 eV too narrow, and can close."], "values": {"refractive_index_at_long_wavelengths": 2.54, "electronic_permittivity": 6.46, "refractive_index_at_589_nm": 2.74, "refractive_index_at_589_nm_by_polarisation": {"across c": 2.77, "along c": 2.7}, "birefringence_at_long_wavelengths": 0.065, "birefringence_at_589_nm": 0.064, "abbe_number": null, "onset_of_direct_absorption_at_1_per_μm_eV": 2.66, "onset_above_band_gap_eV": 0.34, "onset_of_direct_absorption_at_10_per_μm_eV": 3.3, "direct_absorption_at_589_nm_per_μm": 0, "efficiency_of_an_ideal_solar_cell_0.5_μm_thick_by_direct_absorption_percent": 9.1}, "structure": {"cell": {"a": 6.155, "c": 9.747}, "sites": [["Ca", "2a", 0, 0, 0], ["Cu", "4d", 0, 0.5, 0.25], ["Si", "2b", 0, 0, 0.5], ["Se", "8i", 0.2103, 0.2103, 0.3605]], "relaxed_in": "r²SCAN", "starting_structure": "a calculated one from the Alexandria database"}, "ground_state": {"method": "r²SCAN", "program": "dft", "energy_above_hull_meV_per_atom": 64, "magnetic_order": "none"}, "notes_on_the_results": {"notes": ["Every transition is moved up by 0.81 eV, which makes the least direct gap 2.48 eV, as in HSE06. The band gap in HSE06 is 2.32 eV, and without phonons nothing is absorbed between the two.", "The transition across r²SCAN's least direct gap, at Γ, is allowed: its Kane energy 2|p|²/m is 2.08 eV, as a mean over polarisations (0.00 across c and 6.3 along c).", "Some polarisation reaches 1 per μm at 2.50 eV, and at 2.76 eV all of them do, a spread of 0.25 eV. By axis, it is first reached at 2.76 eV across c and 2.50 eV along c.", "Up to 9 eV, the mean ε₂, smoothed, has peaks of 9.3 at 4.0 eV and 8.8 at 6.4 eV.", "The mean index rises by 0.2164 from 656 to 486 nm, for an Abbe number of 8.1, which doesn't count, since the crystal absorbs at or near those wavelengths.", "Sunlight (AM1.5G) offers 8.6 mA/cm² above the band gap of 2.32 eV, of which a film 500 nm thick on a mirror, with no reflection at its front, absorbs 4.9 by direct transitions. With only the radiative loss of a perfect absorber with that gap, a film's efficiency would be 9.1%."]}, "run_times": {"this_property": ["HSE06 single point with band energies (8 atoms, 75 k-points, bands at 5 k-points): 38 s on 16 vCPUs (AMD EPYC).", "r²SCAN single point with independent-particle optics, 2 runs (8 atoms, 5×5×5 k-mesh): 16 s (1 k-point for the optics, 20 empty bands) and 90 s (40 empty bands) on 4 vCPUs (AMD EPYC).", "Together these used 17 vCPU-minutes."]}}